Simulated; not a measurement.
{"series": "Guests making the same hops into vacancies of amorphous Ti₃₅Al₁₅N₅₀, in which only the guest changes", "guest": "Sn", "host": "amorphous Ti₃₅Al₁₅N₅₀", "what": "One Sn atom on a site of Ti, hopping into a vacancy of that site's element beside it. A real glass needn't diffuse by vacancies, which can close up, above all when it's warm.", "method": "Plane-wave PAW DFT in our DFT code, in neutral cells at the host's own lattice, with a Gaussian smearing of 0.1 eV and no vibrational terms. r²SCAN relaxed the atoms to about 0.025 eV/Å, and ran climbing-image elastic bands to 0.06, at the one k-point (¼, ¼, ¼) and without the program's default test that a top has only one unstable direction. Its energies are single points with a search for lower electronic states, on a shifted 2×2×2 mesh, with a smooth cutoff centred on 510 eV, and are extrapolated to no smearing. PBEsol and RPBE have the same structures, scaled to the host's volume in that functional, with no relaxation or search of their own, so a very low barrier can come out negative. They start from r²SCAN's state, or for a foreign guest from V to Ni afresh, with a moment on it.", "search": "The learned potential PET-MAD-S 1.6 tried 24 random vacancies, each with up to three of its nearest like atoms. 23 stayed open at both ends of a hop with a barrier, and each took its easiest such hop. r²SCAN ran 12 of them for the host's own atom, and these are among those that it confirmed. So they aren't a fair sample of all its sites, and probably favour that atom over a guest. A guest starts from that atom's band. The potential also relaxed three bowed paths for it, and r²SCAN ran the lowest that went another way, if that was about as low. Other neighbours' hops, and the vacancy's way back round the guest, weren't tried.", "definitions": "The substitution energy is that of exchanging a host atom for the guest, with both elements as reservoirs. It and the binding count from any lower state to which the host relaxed once its atom was put back (host_settled_by_eV). A vacancy's formation energy is against its own element too. The binding is positive where the guest makes the vacancy cheaper to form. The barrier is the path's top over its start. The activation over the host's own atom is the guest's barrier, less that atom's on the same hop and less the binding. An element's reference is its crystal, relaxed in each functional: white (β) Sn; hexagonal close-packed Ti. A rate is (kT/h) exp(−barrier/kT), with that prefactor assumed, for a guest that is already at the start. It ignores the hop back, and so is no rate of diffusion. Neighbours lie within 0.45 Å of the sum of the two covalent radii. Charges and volumes are Bader's, and are null where the program warned of unstable basins at or beside the guest, and for Be, whose charges proved erratic. Moments are Hirshfeld's, and in a host that is otherwise no magnet a small one on the cell alone may be an artefact. atoms_near lists those within 3.6 Å of the guest, by their x, y and z from it in Å. band is at the one k-point, and gives each image's distance of the guest from its start in Å, and its energy in eV. Of the other bands, an unfinished one was usually stopped as too high, so its top is no saddle, and one to no well ends under 0.05 eV below its top. band's_warnings are the program's own codes. estimated_change_at_a_relaxed_volume_eV comes from the pressures and the bulk modulus, and isn't included in any value.", "lab_check": "This sort of host hasn't been checked. In metallic glasses, changes between guests in the main method's mean activation over the host's own atom missed those in measured activation energies of diffusion by 105% of their size.", "known_errors": "Sites differ, and one guest's barriers in one host scatter by a median 60% of their mean. A missed path leaves a barrier too high. Twice as many bowed paths from another seed moved 48 barriers by a mean of 0.000 eV (0.0% of their mean size). Going from the one k-point to the mesh moved 1309 barriers of voids and vacancies by a mean of 0.05 eV (5% of their mean size), and a 3×3×3 mesh then moved 16 voids' barriers by a mean of 0.02 eV (1% of their mean size). VASP's r²SCAN, on the same structures, differed from 23 barriers by a mean of 0.005 eV (0.5% of their mean size). The test of a top's order left 13 voids' barriers unchanged, 12 of them in metallic glasses. Three more, in trial cells of nitrides, gave no comparison, as the repeat found a lower start. No larger cell was tried.", "the_host": {"cells": "3 periodic cells with no surface, chosen from four or five for a low energy and no strong Bragg peak, though so small a cell can be partly ordered or demixed. Learned potentials quenched them from the melt (NEP89, under 1 GPa, at about 400 K/ps; PET-MAD-S 1.6 at about 200 K/ps), with springs to keep hot anions from pairing. The learned PET-MAD-S 1.6 annealed each briefly and kept whichever of 430 or more local disturbances, swaps of unlike atoms among them, lowered it, and r²SCAN relaxed it to about zero stress. Such a glass can still settle further, and a deposited film can be more porous, less pure or crystalline.", "atoms_in_a_cell": {"Al": 18, "N": 60, "Ti": 42}, "in_r²SCAN_without_spin": {"density_g_cm3": 4.16, "one_cell's_rough_bulk_modulus_GPa": 170, "states_at_the_Fermi_level_per_eV_and_atom": 0.29, "mean_Bader_charges_e": {"Al": 2.34, "N": -1.94, "Ti": 1.77}}}, "over_the_hops": {"on_Ti_sites": {"substitution_energy_eV": {"count": 4, "mean": {"r²SCAN": 4.27, "PBEsol": 4.19, "RPBE": 4.07}, "r²SCAN's_range": [3.65, 4.91], "r²SCAN's_standard_error": 0.29, "methods'_agreement_beyond_0.05_eV": {"on_each_member's_sign": {"agree": 4, "disagree": 0}, "on_each_pair's_order": {"agree": 6, "disagree": 0}}}, "binding_to_the_vacancy_eV": {"count": 1, "mean": {"r²SCAN": 0.86, "PBEsol": 0.6, "RPBE": 0.79}, "methods'_agreement_beyond_0.05_eV": {"on_each_member's_sign": {"agree": 1, "disagree": 0}}}, "barrier_eV": {"count": 3, "mean": {"r²SCAN": 0.69, "PBEsol": 0.68, "RPBE": 0.69}, "r²SCAN's_range": [0.56, 0.85], "r²SCAN's_standard_error": 0.09, "methods'_agreement_beyond_0.05_eV": {"on_each_member's_sign": {"agree": 3, "disagree": 0}, "on_each_pair's_order": {"agree": 2, "disagree": 0, "too_close_to_tell": 1}}}, "activation_over_the_host's_own_atom_eV": {"count": 1, "mean": {"r²SCAN": -0.92, "PBEsol": -0.75, "RPBE": -0.66}, "methods'_agreement_beyond_0.05_eV": {"on_each_member's_sign": {"agree": 1, "disagree": 0}}}}}, "hops": [{"hop": 1, "cell": 1, "between_sites_of": "Ti", "no_binding": "The guest's places with and without the vacancy are 1.2 Å apart, so the difference between two sites might count as binding.", "doubts": ["At the start, the guest lies over 1 Å from its place in the hop of the host's own atom."], "barrier_eV": {"r²SCAN": 0.85, "PBEsol": 0.89, "RPBE": 0.78}, "end_over_start_eV": {"r²SCAN": 0.79, "PBEsol": 0.89, "RPBE": 0.75}, "substitution_energy_eV": {"r²SCAN": 3.93, "PBEsol": 3.85, "RPBE": 3.76}, "barrier_of_the_host's_own_atom_eV": {"r²SCAN": 0.31, "PBEsol": 0.4, "RPBE": 0.37}, "vacancy's_formation_energy_with_no_guest_eV": {"r²SCAN": 3.22, "RPBE": 2.9}, "log10_of_the_hop's_rate_per_s": {"100 °C": {"r²SCAN": 1.4, "PBEsol": 0.9, "RPBE": 2.4, "spread": 1.5}, "400 °C": {"r²SCAN": 6.8, "PBEsol": 6.5, "RPBE": 7.3, "spread": 0.8}}, "in_r²SCAN": {"with_no_vacancy": {"distance_from_the_site_Å": 0.8, "neighbours": {"Al": {"count": 1, "shortest_Å": 2.87, "mean_Å": 2.87}, "N": {"count": 3, "shortest_Å": 2.15, "mean_Å": 2.24}, "Ti": {"count": 6, "shortest_Å": 2.71, "mean_Å": 3.03}}, "charge_e": 0.92, "volume_Å³": 18.1, "moment_μB": 0.0}, "at_the_start": {"neighbours": {"Al": {"count": 2, "shortest_Å": 2.95, "mean_Å": 2.99}, "N": {"count": 3, "shortest_Å": 2.13, "mean_Å": 2.2}, "Ti": {"count": 3, "shortest_Å": 2.86, "mean_Å": 3.21}}, "charge_e": 1.22, "volume_Å³": 19.4, "moment_μB": 0.0, "atoms_near": "N -2.09 0.02 -0.42; N 0.67 0.86 1.83; N -0.12 -2.22 -0.67; N -0.52 2.10 -1.69; Ti 1.41 1.71 -1.80; Al -1.75 0.57 -2.31; Al 0.36 -1.69 -2.50; N 1.39 -0.16 -2.73; N 0.28 -2.02 2.42; Al -1.96 -2.24 -1.37; Ti 2.60 0.70 2.00; Ti 0.24 -0.29 3.40; Ti -0.52 -3.23 1.07; Ti -0.43 2.34 2.52; N 3.10 -1.08 1.21; N -1.41 -1.28 -3.05"}, "at_the_top": {"neighbours": {"Al": {"count": 1, "shortest_Å": 2.96, "mean_Å": 2.96}, "N": {"count": 4, "shortest_Å": 2.0, "mean_Å": 2.1}, "Ti": {"count": 3, "shortest_Å": 2.88, "mean_Å": 3.03}}, "charge_e": 1.82, "volume_Å³": 16.7, "moment_μB": 0.0, "cell's_moment_μB": 0.7, "atoms_near": "N -1.69 -0.78 -0.70; N 1.27 -0.17 1.57; N 0.27 1.04 -1.79; N -0.43 2.15 0.62; Ti 0.31 1.32 2.54; Al -1.27 -0.59 -2.60; Ti 0.69 2.89 -0.86; Ti 2.26 0.73 -2.00; Al -3.23 0.22 -0.21; N -0.82 -0.23 3.33; N 0.40 -3.40 -0.81; Ti 0.85 -1.39 3.21"}, "moving_most_across_the_top": "the guest", "at_the_end": {"neighbours": {"Al": {"count": 1, "shortest_Å": 2.99, "mean_Å": 2.99}, "N": {"count": 4, "shortest_Å": 1.97, "mean_Å": 2.06}, "Ti": {"count": 3, "shortest_Å": 2.82, "mean_Å": 3.06}}, "charge_e": 1.97, "volume_Å³": 15.2, "moment_μB": 0.0, "cell's_moment_μB": 0.8}, "jump_Å": 1.44, "neighbours_left_behind": 4, "other_atoms_that_moved_over_1_Å": ["N 1.1"], "band": [[0.0, 0.0], [0.0, 0.02], [0.0, 0.07], [0.1, 0.1], [0.1, 0.1], [0.1, 0.11], [0.4, 0.19], [0.7, 0.4], [1.0, 0.68], [1.2, 0.91], [1.4, 0.86]], "moved_with_spin": false, "rise_in_the_cell's_pressure_from_start_to_top_GPa": 0.62, "estimated_change_at_a_relaxed_volume_eV": {"barrier": 0.0}}}, {"hop": 2, "cell": 1, "between_sites_of": "Ti", "no_barrier": "From both sites the guest relaxed to within 1 Å of one place, so it makes no hop between them.", "no_binding": "Beside the vacancy the guest led to an arrangement that is lower for the host's own atom too, and that gain would count as binding.", "doubts": ["Some of these results are doubtful; see the notes after them."], "substitution_energy_eV": {"r²SCAN": 3.65, "PBEsol": 3.59, "RPBE": 3.49}, "barrier_of_the_host's_own_atom_eV": {"r²SCAN": 0.92, "PBEsol": 0.98, "RPBE": 0.81}, "host_settled_by_eV": {"r²SCAN": 0.12}, "in_r²SCAN": {"with_no_vacancy": {"distance_from_the_site_Å": 0.3, "neighbours": {"Al": {"count": 1, "shortest_Å": 2.61, "mean_Å": 2.61}, "N": {"count": 3, "shortest_Å": 2.12, "mean_Å": 2.19}, "Ti": {"count": 4, "shortest_Å": 3.06, "mean_Å": 3.27}}, "charge_e": 0.9, "volume_Å³": 20.3, "moment_μB": 0.0, "cell's_moment_μB": 0.3}, "at_the_start": {"neighbours": {"Al": {"count": 1, "shortest_Å": 2.61, "mean_Å": 2.61}, "N": {"count": 3, "shortest_Å": 2.1, "mean_Å": 2.21}, "Ti": {"count": 4, "shortest_Å": 3.09, "mean_Å": 3.25}}, "charge_e": 0.67, "volume_Å³": 23.0, "moment_μB": 0.0, "cell's_moment_μB": 0.4, "atoms_near": "N 1.52 0.26 1.43; N -1.09 1.73 0.64; N -0.17 1.07 -2.13; Al -1.16 -2.27 -0.56; Ti -0.58 2.79 -1.18; Al 3.07 -0.57 0.78; Ti -1.45 1.03 2.70; Ti -0.41 -0.59 -3.19; Al -2.91 1.73 0.16; N -0.67 -0.64 3.27; Ti 1.50 -2.63 -1.56; N 2.82 -2.13 -0.21; N 0.60 -2.84 2.04; Ti 1.41 -1.05 3.12"}}, "notes_on_the_results": {"doubts": ["At the start, a host atom lies over 1 Å from its place in the hop of the host's own atom."]}}, {"hop": 3, "cell": 2, "between_sites_of": "Ti", "doubts": ["At the start, the guest lies over 1 Å from its place in the hop of the host's own atom.", "Some of these results are doubtful; see the notes after them."], "barrier_eV": {"r²SCAN": 0.56, "PBEsol": 0.58, "RPBE": 0.65}, "end_over_start_eV": {"r²SCAN": -0.37, "PBEsol": -0.48, "RPBE": -0.28}, "substitution_energy_eV": {"r²SCAN": 4.58, "PBEsol": 4.59, "RPBE": 4.3}, "binding_to_the_vacancy_eV": {"r²SCAN": 0.86, "PBEsol": 0.6, "RPBE": 0.79}, "activation_over_the_host's_own_atom_eV": {"r²SCAN": -0.92, "PBEsol": -0.75, "RPBE": -0.66}, "barrier_of_the_host's_own_atom_eV": {"r²SCAN": 0.62, "PBEsol": 0.72, "RPBE": 0.52}, "vacancy's_formation_energy_with_no_guest_eV": {"r²SCAN": 2.84, "PBEsol": 3.07, "RPBE": 2.36}, "log10_of_the_hop's_rate_per_s": {"100 °C": {"r²SCAN": 5.3, "PBEsol": 5.1, "RPBE": 4.0, "spread": 1.3}, "400 °C": {"r²SCAN": 9.0, "PBEsol": 8.8, "RPBE": 8.2, "spread": 0.8}}, "in_r²SCAN": {"with_no_vacancy": {"distance_from_the_site_Å": 1.0, "neighbours": {"Al": {"count": 1, "shortest_Å": 2.81, "mean_Å": 2.81}, "N": {"count": 3, "shortest_Å": 2.06, "mean_Å": 2.12}, "Ti": {"count": 6, "shortest_Å": 2.57, "mean_Å": 2.96}}, "charge_e": 1.38, "volume_Å³": 14.5, "moment_μB": 0.0, "cell's_moment_μB": 0.4}, "at_the_start": {"neighbours": {"Al": {"count": 1, "shortest_Å": 2.78, "mean_Å": 2.78}, "N": {"count": 3, "shortest_Å": 2.04, "mean_Å": 2.06}, "Ti": {"count": 5, "shortest_Å": 2.7, "mean_Å": 3.06}}, "charge_e": 1.44, "volume_Å³": 15.6, "moment_μB": 0.0, "atoms_near": "N -0.25 1.70 -1.11; N 2.05 -0.06 -0.19; N -0.63 -1.91 -0.47; Ti -1.36 0.60 2.26; N 0.63 1.44 2.28; Al 2.22 0.88 1.43; N -2.08 1.82 0.86; N -2.74 -0.19 -1.19; Ti -2.50 -1.81 0.34; Ti -1.66 1.13 -2.38; Ti -0.59 3.09 0.42; Ti -1.37 -1.84 -2.21; N -2.84 -0.50 1.64; N -0.56 -0.34 -3.27; N -0.65 -1.24 3.19; Ti 0.70 -3.38 -0.75"}, "at_the_top": {"neighbours": {"Al": {"count": 1, "shortest_Å": 2.76, "mean_Å": 2.76}, "N": {"count": 3, "shortest_Å": 2.02, "mean_Å": 2.07}, "Ti": {"count": 5, "shortest_Å": 2.77, "mean_Å": 3.1}}, "charge_e": 1.37, "volume_Å³": 16.9, "moment_μB": 0.0, "cell's_moment_μB": 0.5, "atoms_near": "N -0.64 1.83 -0.57; N 2.04 0.27 0.09; N -0.98 -1.89 0.22; N -0.70 -0.34 -2.47; Al 1.78 0.90 1.92; Ti -1.49 0.39 2.31; Ti -1.68 -1.84 -1.58; Ti -2.11 1.16 -1.78; N -3.05 -0.22 -0.68; N 0.19 1.42 2.86; N -2.45 1.80 1.46; Ti -0.97 3.08 1.01; Ti 0.32 -3.40 -0.08; Ti -2.91 -1.87 0.84; Ti 3.46 -0.94 -0.08"}, "moving_most_across_the_top": "the guest", "at_the_end": {"neighbours": {"N": {"count": 4, "shortest_Å": 1.99, "mean_Å": 2.04}, "Ti": {"count": 6, "shortest_Å": 3.0, "mean_Å": 3.22}}, "charge_e": 2.03, "volume_Å³": 14.0, "moment_μB": 0.0, "cell's_moment_μB": 0.2}, "jump_Å": 2.28, "neighbours_left_behind": 5, "other_atoms_that_moved_over_1_Å": [], "band": [[0.0, 0.0], [0.7, 0.53], [1.3, -0.17], [2.0, -1.2], [2.2, -1.43], [2.3, -1.36], [2.3, -0.7], [2.0, -0.68], [1.8, -0.11], [2.3, -0.99], [2.3, -0.37]], "band's_warnings": ["neb_end_point"], "moved_with_spin": false, "rise_in_the_cell's_pressure_from_start_to_top_GPa": -0.51, "estimated_change_at_a_relaxed_volume_eV": {"barrier": 0.03}}, "notes_on_the_results": {"doubts": ["Between its ends the band dips 1.1 eV below both, so the barrier isn't that of leaving the lowest state on the way."]}}, {"hop": 4, "cell": 3, "between_sites_of": "Ti", "no_binding": "The guest's places with and without the vacancy are 1.6 Å apart, so the difference between two sites might count as binding.", "doubts": ["Some of these results are doubtful; see the notes after them."], "barrier_eV": {"r²SCAN": 0.66, "PBEsol": 0.58, "RPBE": 0.65}, "end_over_start_eV": {"r²SCAN": 0.62, "PBEsol": 0.56, "RPBE": 0.64}, "substitution_energy_eV": {"r²SCAN": 4.91, "PBEsol": 4.75, "RPBE": 4.73}, "barrier_of_the_host's_own_atom_eV": {"r²SCAN": 0.59, "PBEsol": 0.45, "RPBE": 0.56}, "vacancy's_formation_energy_with_no_guest_eV": {"r²SCAN": 2.75, "PBEsol": 3.31, "RPBE": 2.3}, "log10_of_the_hop's_rate_per_s": {"100 °C": {"r²SCAN": 4.0, "PBEsol": 5.1, "RPBE": 4.1, "spread": 1.1}, "400 °C": {"r²SCAN": 8.2, "PBEsol": 8.8, "RPBE": 8.2, "spread": 0.6}}, "in_r²SCAN": {"with_no_vacancy": {"distance_from_the_site_Å": 0.1, "neighbours": {"Al": {"count": 3, "shortest_Å": 2.79, "mean_Å": 2.88}, "N": {"count": 5, "shortest_Å": 2.05, "mean_Å": 2.13}, "Ti": {"count": 3, "shortest_Å": 2.95, "mean_Å": 3.1}}, "charge_e": 2.11, "volume_Å³": 11.4, "moment_μB": 0.0, "cell's_moment_μB": 0.2}, "at_the_start": {"neighbours": {"Al": {"count": 1, "shortest_Å": 2.97, "mean_Å": 2.97}, "N": {"count": 4, "shortest_Å": 2.13, "mean_Å": 2.17}, "Ti": {"count": 3, "shortest_Å": 2.84, "mean_Å": 3.08}}, "charge_e": 1.56, "volume_Å³": 16.6, "moment_μB": 0.0, "cell's_moment_μB": 0.5, "atoms_near": "N 1.85 1.05 0.23; N -0.74 1.99 -0.42; N -1.32 -1.69 -0.44; N 0.33 0.05 2.17; Ti -0.37 -1.00 -2.63; N 1.33 -2.02 -1.63; Al 1.51 1.57 2.02; Ti 1.23 2.77 -0.43; Al -2.96 -1.00 -0.89; Ti -0.07 -3.15 -1.14; N -2.23 -0.40 -2.66; Al -1.89 2.85 0.74; N -3.47 0.16 0.53; Ti 3.40 0.67 -0.74; Al -1.11 -0.49 3.34; N -0.03 -3.51 0.76; Ti -1.14 2.61 -2.20"}, "at_the_top": {"neighbours": {"Al": {"count": 1, "shortest_Å": 2.98, "mean_Å": 2.98}, "N": {"count": 4, "shortest_Å": 2.04, "mean_Å": 2.12}, "Ti": {"count": 7, "shortest_Å": 2.95, "mean_Å": 3.24}}, "charge_e": 2.03, "volume_Å³": 13.4, "moment_μB": 0.0, "cell's_moment_μB": 0.7, "atoms_near": "N -1.69 -0.85 -0.77; N 1.34 1.56 -0.01; N -0.07 0.64 2.04; N 0.84 -1.14 -1.76; N -0.44 -2.52 0.57; N -1.20 2.57 -0.76; Ti -0.58 -2.50 -1.45; Al 1.02 2.18 1.76; N 2.33 -1.27 1.40; Ti -0.91 -0.35 -2.90; Ti 1.10 -0.75 2.87; Ti 2.93 1.29 -1.00; Ti -2.36 -2.19 0.97; Ti 1.21 -2.92 1.26; Ti 0.70 3.29 -0.71; Al -1.54 0.16 3.13; Al -3.37 -0.27 -1.12"}, "moving_most_across_the_top": "the guest", "at_the_end": {"neighbours": {"Al": {"count": 1, "shortest_Å": 3.0, "mean_Å": 3.0}, "N": {"count": 5, "shortest_Å": 2.06, "mean_Å": 2.18}, "Ti": {"count": 6, "shortest_Å": 2.89, "mean_Å": 3.14}}, "charge_e": 2.09, "volume_Å³": 12.6, "moment_μB": 0.0, "cell's_moment_μB": 0.9}, "jump_Å": 1.12, "neighbours_left_behind": 2, "other_atoms_that_moved_over_1_Å": [], "band": [[0.0, 0.0], [0.0, 0.01], [0.0, 0.03], [0.0, 0.06], [0.2, 0.21], [0.5, 0.46], [0.8, 0.64], [1.1, 0.61]], "moved_with_spin": false, "rise_in_the_cell's_pressure_from_start_to_top_GPa": -0.15, "estimated_change_at_a_relaxed_volume_eV": {"barrier": 0.01}}, "notes_on_the_results": {"doubts": ["The end lies under 0.05 eV below the top, on the band or in the single points, so the guest may fall straight back."]}}], "run_times": ["r²SCAN relaxations and elastic bands in our DFT code, for a hop into a vacancy, 4 runs (119 atoms): 36 to 44 s each on one H200.", "searches for lower electronic states, and single points in r²SCAN, PBEsol and RPBE, in our DFT code, 6 runs (119 to 120 atoms): 34 to 154 s each on one H200.", "a search for paths on the learned potential PET-MAD-S 1.6, 4 runs (119 atoms): 87 to 904 s each on 4 vCPUs (AMD EPYC).", "r²SCAN relaxations and elastic bands in our DFT code, for a hop into a vacancy, 4 runs (119 atoms): 19 to 71 s each on one H100.", "searches for lower electronic states, and single points in r²SCAN, PBEsol and RPBE, in our DFT code, 10 runs (119 to 120 atoms): 42 to 197 s each on one H100.", "r²SCAN relaxations in our DFT code, of a guest on the host's site, 4 runs (120 atoms): 76 to 140 s each on 8 vCPUs (AMD EPYC, Intel Xeon).", "r²SCAN relaxation of an element's crystal in our DFT code, 2 runs (2 atoms): 12 to 33 s each on 8 vCPUs (AMD EPYC).", "PBEsol relaxation of an element's crystal in our DFT code, 2 runs (2 atoms): 8 to 26 s each on 8 vCPUs (AMD EPYC).", "RPBE relaxation of an element's crystal in our DFT code, 2 runs (2 atoms): 8 to 28 s each on 8 vCPUs (AMD EPYC)."]}